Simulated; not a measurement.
{"formula": "Ba2NiPt6P", "space_group": "R-3m", "property": "plasma frequency and Fermi velocity", "method": {"name": "r²SCAN", "program": "The DFT code and BoltzTraP2 26.3.1", "known_error": "In our tests on 28 metals, its plasma frequencies missed the measured ones by 13% in the median and were mostly too high, most of all in the magnets Fe and FeSn, at 1.7 and 2.6 times the measured."}, "notes": ["BoltzTraP2 interpolated the bands from 288 irreducible k-points. The sums over the Fermi surface are at 300 K, without spin–orbit coupling. The plasma frequency is Drude's, unscreened. All electrons are taken to have one mean free path λ, which isn't calculated. Correlations that make electrons heavier are left out.", "These are the figures of the magnetic order that is given, and can change much with that order.", "The remaining notes are on the crystal's structure and ground state.", "r²SCAN can give a metal moments that are too large, or that the real one lacks, and can choose the wrong order."], "structure": {"cell": {"a": 6.467, "c": 17.145}, "sites": [["Ba", "6c", 0, 0, 0.2933], ["Ni", "3a", 0, 0, 0], ["Pt", "18h", 0.1367, 0.8633, 0.1181], ["P", "3b", 0, 0, 0.5]], "relaxed_in": "r²SCAN", "starting_structure": "a calculated one from the Alexandria database"}, "values": {"plasma_frequency_eV": 2.52, "rms_fermi_velocity_1e5_m_per_s": 3.43, "resistivity_times_mean_free_path_1e-16_ohm_m2": 28.7, "lowest_plasma_frequency_eV": 1.65, "highest_plasma_frequency_eV": 2.86, "resistivity_times_mean_free_path_along_best_axis_1e-16_ohm_m2": 23.0, "resistivity_times_mean_free_path_along_worst_axis_1e-16_ohm_m2": 57.0, "spin_polarisation_of_current_percent": 9}, "ground_state": {"method": "r²SCAN", "program": "dft", "energy_above_hull_meV_per_atom": 51, "magnetic_order": "ferromagnetic"}, "notes_on_the_results": {"notes": ["The plasma frequency is 2.86 eV in the ab plane and 1.65 along c, with a root mean square of 2.52.", "The resistivity times λ is 23.0 × 10⁻¹⁶ Ω m² in the ab plane and 57.0 along c, with a harmonic mean of 28.7.", "The mean plasma frequency is 1.86 eV for the majority spin and 1.70 eV for the minority spin, which add in squares. In these sums the two spins have 0.17 and 0.26 states per eV and atom, with root-mean-square velocities of 4.06 and 2.96 × 10⁵ m/s. With one relaxation time, the current's spin polarisation is 9%, in favour of the majority spin."]}, "run_times": {"this_property": ["r²SCAN single point with band energies, 5 runs (10 atoms, 8×8×8 k-mesh, spin-polarised): from 17 s (bands at 44 k-points) to 43 s (bands at 320 k-points) on 16 vCPUs (AMD EPYC), summing to 2.4 min.", "BoltzTraP2, band interpolation and Boltzmann transport, 3 runs (10 atoms, 12 bands): from 6 s (44 irreducible k-points) to 7 s (288 irreducible k-points) on 4 vCPUs (AMD EPYC), summing to 19 s.", "Together these used 40 vCPU-minutes."]}}